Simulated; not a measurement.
{"step": "SiHCl3* → SiCl3* + H*", "face": "tetragonal WSi₂(112)", "about": "Part of a network of reactions for the thermal atomic layer deposition of WSi2 on itself. The slab was cut from the crystal at rev-vdW-DF2's lattice (a = 3.226, c = 7.858 Å), and is 8.4 Å thick, with its lowest 57% of atoms held and Si outermost. In rev-vdW-DF2 it had the lowest surface energy of 19 endings of 9 low-index faces that aren't polar, each in its smallest cell, at chemical potentials midway between those of the film's equilibria with its two neighbouring solids. In rev-vdW-DF2's tests of this slab with Cl, CO and an adatom, a finer k-mesh than the energies' moved an energy of adsorption by up to 0.005 eV (0.3%), a wider cell (where the site was the same) by 0.04 eV (2.4%), and more held layers by 0.09 eV (5.5%), where the percentages are of those energies' mean size. Its outer atoms shift off their symmetric places, in patterns that lie within 0.02 eV a cell of one another. The film is taken to be this form of the crystal, though it may grow in another, or be amorphous.", "method": "Plane-wave PAW DFT in our DFT code. rev-vdW-DF2 made the structures and vibrations, from starts that learned potentials proposed, and r²SCAN+rVV10, optB88-vdW and RPBE are single points on those structures. optB88-vdW is close kin to rev-vdW-DF2, so their agreement shows little, and RPBE has no dispersion, so it binds large fragments too weakly. A star marks what is adsorbed. Each fragment is alone in its cell on a clean face, where a film that grows is crowded and rough. Energies are electronic, with no zero-point energy unless they say so. The slab is W24Si60, with its lowest 48 atoms held, in a cell of 1.24 nm² by 27.5 Å, with a dipole correction. Its k-mesh is 2×2 shifted for structures and 3×3 for energies, which are extrapolated from a Gaussian smearing of 0.2 eV. Each energy had a search for lower electronic states. rev-vdW-DF2's also tested for a magnet, and the other methods have spin only where it found one. Wavenumbers are with the slab held still, so by the reduced mass the stretch of a bond to one of its atoms is too low, by up to about half where that atom is much the lighter. Reactants and products are each at their lowest found, and apart, from runs that aren't among those timed here. For a metal complex that any cycle doses, a whole silane, H2, O2, O3 and N2O, that is only among the forms in which it lands from the gas. Free molecules and solids were relaxed in rev-vdW-DF2 too, in cells and meshes of their own, and each method has one cutoff for them and the slab. Atoms count as bonded within 1.22 times the sum of their covalent radii plus 0.1 Å, and hollows of different stacking aren't told apart.", "search": "The learned potential PET-MAD began 18 scans and 40 guesses with the bonds half made, and refined the lowest, which it also tried at 24 other places. Another learned potential climbed from 32 copies of the lowest tops. DFT tried 4 of the lowest paths, and a lower one may exist. Moves between sites and conformers are taken to be faster than the step. One calculator jumped between all these structures, which is the likely cause of any warning on its trajectory's energy.", "known_errors": ["Against 15 barriers of small molecules on Ru, Rh, Ir and NiAl, derived from measurements (three are those of functionals that match molecular beams, one of them RPBE), the mean absolute error was 0.41 eV (46% of the mean size) in rev-vdW-DF2, 0.50 (55%) in r²SCAN+rVV10, 0.35 (39%) in optB88-vdW and 0.16 (18%) in RPBE. On average rev-vdW-DF2 put the 7 from the gas 0.56 eV (77%) too low, the 5 splittings on the surface 0.29 eV (31%) too low and the 3 recombinations 0.28 eV (22%) too high. In rev-vdW-DF2, 29 differences between them of over 0.2 eV (0.87 on average) were 58% off, and 86% had the right sign. So rev-vdW-DF2 missed our pass mark (0.2 eV and 25%, with differences under 50% off and 85% right in sign). RPBE met it. Trends between faces are barely tested. No measured case had a halogen, a precursor or a large ligand, or was on Mo or a silicide.", "A random 162 steps were searched again on PET-MAD alone, about three times as hard and from another seed. In rev-vdW-DF2 its top was over 0.1 eV lower (about 14% of a typical barrier) in 24, and that much higher in 11. Only 10 of the lower ones were converged saddles that lead to the products, and those were at most 0.5 eV lower.", "As a test of the program alone, VASP made r²SCAN+rVV10 single points on the same structures for 1099 steps of smaller fragments without spin. Its barriers differed from our DFT code's by a mean 0.004 eV (0.6% of their mean size), and by at most 0.03."], "outcome": "The top is a saddle that was converged on DFT's forces, with a negative curvature along its mode. DFT relaxations from its two sides gave the structures before and after it. Those could stop at 0.05 eV/Å, so either may be a shelf and no true minimum.", "top_above_the_reactants_eV": {"rev-vdW-DF2": 0.46, "r²SCAN+rVV10": 0.52, "optB88-vdW": 0.51, "RPBE": 0.64, "range": "0.18 eV, 34% of their mean size (0.06 eV without RPBE)"}, "top_above_the_free_molecule_eV": {"rev-vdW-DF2": 0.06, "r²SCAN+rVV10": 0.11, "optB88-vdW": 0.01, "RPBE": 0.86, "range": "0.85 eV, 327% of their mean size (0.10 eV without RPBE)", "signs": "too near zero to tell"}, "reaction_energy_eV": {"rev-vdW-DF2": -1.3, "r²SCAN+rVV10": -1.46, "optB88-vdW": -1.28, "RPBE": -1.26, "range": "0.20 eV, 15% of their mean size (0.18 eV without RPBE)", "signs": "agree"}, "rates": {"about": "By transition-state theory, at kT/h over the highest in free energy of the top and the two sides, with no tunnelling, diffusion or count of equivalent paths. Where two fragments meet, a constant is per site, and is to be multiplied by both coverages. The adsorbate's atoms vibrate harmonically on a rigid slab, with imaginary modes and those under 50 cm⁻¹ raised to that, which understates the entropy of what is loosely bound.", "°C": [200, 300, 400], "forward": {"rev-vdW-DF2_zero_point_change_to_the_top_eV": -0.07, "rev-vdW-DF2_prefactor_over_the_top_at_300_°C_per_s": "6.4e+11", "log10_rate_constant_per_s": {"rev-vdW-DF2": [7.7, 8.4, 8.9], "r²SCAN+rVV10": [7.0, 7.8, 8.5], "optB88-vdW": [7.1, 7.9, 8.5], "RPBE": [5.7, 6.8, 7.6], "range": [2.0, 1.6, 1.3], "range_without_RPBE": [0.7, 0.6, 0.4]}}, "backward": {"rev-vdW-DF2_zero_point_change_to_the_top_eV": -0.04, "rev-vdW-DF2_prefactor_over_the_top_at_300_°C_per_s": "3.5e+12", "log10_rate_constant_per_s": {"rev-vdW-DF2": [-5.8, -2.6, -0.3], "r²SCAN+rVV10": [-8.2, -4.6, -2.0], "optB88-vdW": [-6.1, -2.8, -0.5], "RPBE": [-7.3, -3.8, -1.4], "range": [2.4, 2.0, 1.7], "range_without_RPBE": [2.4, 2.0, 1.7]}}, "from_the_gas": {"about": "Of an ideal gas that is trapped at every collision, and then either leaves or takes this step, on 15 sites a nm².", "collisions_per_site_and_s_at_10_Pa": [6900.0, 6300.0, 5800.0], "log10_chance_per_collision": {"rev-vdW-DF2": [-4.6, -4.4, -4.2], "r²SCAN+rVV10": [-5.1, -4.8, -4.6], "optB88-vdW": [-4.1, -4.0, -3.8], "RPBE": [-13.2, -11.5, -10.2], "range": [9.1, 7.5, 6.4], "range_without_RPBE": [1.0, 0.8, 0.8]}}}, "in_rev-vdW-DF2": {"apart": {"SiHCl3*": "no bond to the slab", "SiCl3*": "Si to 1 Si", "H*": "H to 1 Si"}, "along_the_path": {"before": {"eV_against_the_top_on_the_structures_mesh": -0.48, "parting_Si2–H3_Å": 1.48, "bonded": "no bond to the slab"}, "top": {"eV_against_the_top_on_the_structures_mesh": 0.0, "parting_Si2–H3_Å": 1.6, "bonded": "Si to 1 Si"}, "after": {"eV_against_the_top_on_the_structures_mesh": -0.98, "parting_Si2–H3_Å": 3.6, "bonded": "Si to 1 Si; H to 1 Si"}}, "at_the_top": {"bonds_to_the_slab_Å": {"Si2–Si(s)": [2.75]}, "own_bonds_Å": {"Cl1–Si2": 2.08, "Si2–H3": 1.6, "Si2–Cl4": 2.11, "Si2–Cl5": 2.1}, "bader_charge_e": -0.36, "bader_charges_e": {"Cl1": -0.74, "Si2": 2.36, "H3": -0.54, "Cl4": -0.72, "Cl5": -0.73}, "work_function_eV": {"clean": 4.63, "with_it": 5.33}, "largest_move_of_a_slab_atom_Å": 0.27, "wavenumbers_cm-1": "100i 19 26 38 87 111 150 175 219 364 462 517 608 826 1372", "structure_Å": "Cl1 0.00 0.00 3.19; Si2 0.19 -1.88 2.33; H3 1.08 -1.55 1.05; Cl4 -1.38 -3.07 3.08; Cl5 1.81 -2.82 3.28; Si(s) -1.42 -1.61 0.11"}}, "notes": ["SiHCl3* is taken as it lands from the gas, with no full bond from its Si to the slab. A form with one may be much lower, and may be the one in which it lands on another face.", "In RPBE the reactant lies above the free molecule at this structure, so that method's rates here mean little."], "run_times": ["a search for a fragment's poses with the learned potential PET-MAD (89 atoms): 519 s on 16 vCPUs (AMD EPYC).", "a search for a step's saddles with the learned potential PET-MAD (89 atoms): 657 s on 16 vCPUs (AMD EPYC).", "rev-vdW-DF2 search for a saddle and its ends in our DFT code, with the learned potential PET-MAD choosing the steps, 2 runs (89 atoms): 642 to 1,118 s each on 16 vCPUs (AMD EPYC).", "rev-vdW-DF2 relaxation of a slab in our DFT code (84 atoms): 26 s on 16 vCPUs (AMD EPYC).", "rev-vdW-DF2 single point on a slab in our DFT code, with a search for lower electronic states, 3 runs (84 to 89 atoms): 15 to 323 s each on 16 vCPUs (AMD EPYC).", "r²SCAN+rVV10 single point on a slab in our DFT code, with a search for lower electronic states, 2 runs (84 to 89 atoms): 90 to 166 s each on 16 vCPUs (AMD EPYC).", "optB88-vdW single point on a slab in our DFT code, with a search for lower electronic states, 2 runs (84 to 89 atoms): 30 to 60 s each on 16 vCPUs (AMD EPYC).", "RPBE single point on a slab in our DFT code, with a search for lower electronic states, 2 runs (84 to 89 atoms): 39 s each on 16 vCPUs (AMD EPYC, Intel Xeon).", "searches for saddles and their ends with a learned potential, and not DFT (89 atoms): 9 s on one shared H100.", "rev-vdW-DF2 force constants of an adsorbate by finite differences in our DFT code (89 atoms): 481 s on 16 vCPUs (AMD EPYC)."]}